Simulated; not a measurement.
{"formula": "YHg", "space_group": "Pm-3m", "property": "orbital make-up of the electronic states", "method": {"name": "r²SCAN, with Löwdin's projections of the states", "program": "our DFT code", "known_error": "In our tests on 61 crystals, our DFT code and VASP agreed within 0.05 eV on a centre and 1 point on a share nine times in ten, but another choice of orbitals often changes a share by 10 to 60% of itself, and typically moves a centre by 0.1 eV, or by 0.3 for an early metal's d and 0.7 for a metal's p."}, "notes": ["Our DFT code projects the states on free atoms' orbitals, made orthogonal by Löwdin's method, and our own script averages over energy, so counts and shares are approximate.", "A shell's centre is the mean energy of the middle 80% of its filled states, over all its element's atoms, and its marks are the means around their 10% and 90% points. Its count includes its share of the bonds, so a formally empty shell has one too.", "Energies are from the Fermi level, and states are counted down to −17 eV. A shell may have gaps between its marks, so its centre is a mean and needn't be a level. Weight in a distant band can pull a mark far out, and the centre too.", "Densities of states are of both spins, and are converged to about 5%, except beside narrow peaks and in dips. Those at the Fermi level are averaged over about 0.1 eV, so beside a steep edge they take in its tail.", "The rest of the states lies in shells that aren't named, such as most elements' outer s, or in no orbital, as between the atoms. Most metals' empty p shells aren't projected on, so their neighbours' counts and shares take in part of that weight.", "The d shell of Y is wide enough to take in part of the neighbours' states, so its weight in the filled states and at the Fermi level can be too high.", "These states are calculated without spin–orbit coupling, which would split Hg 5d."], "values": {"filled_shells": {"Y 4d": {"electrons_per_atom": 2.3, "centre_eV": -2.07, "lower_mark_eV": -6.5, "upper_mark_eV": -0.3}, "Hg 5d": {"electrons_per_atom": 9.8, "centre_eV": -7.77, "lower_mark_eV": -8.0, "upper_mark_eV": -7.4}}, "states_at_the_fermi_level_per_eV_per_atom": 0.67, "mean_states_per_eV_per_atom_in_ranges_from_the_fermi_level": {"−1.5 to 0 eV": 0.62, "−0.3 to 0 eV": 0.62, "0 to 0.3 eV": 1.11, "0 to 1.5 eV": 0.91}, "shares_at_the_fermi_level_percent": {"Y 4d": 75, "Hg 5d": 2, "the rest": 23}, "states_at_the_fermi_level_per_eV_per_atom_of_its_element": {"Y 4d": 1.01, "Hg 5d": 0.032}}, "structure": {"cell": {"a": 3.705}, "sites": [["Y", "1a", 0, 0, 0], ["Hg", "1b", 0.5, 0.5, 0.5]], "relaxed_in": "r²SCAN", "starting_structure": "a measured one from the Crystallography Open Database"}, "ground_state": {"method": "r²SCAN", "program": "our DFT code", "energy_above_hull_meV_per_atom": 0, "magnetic_order": "none"}, "notes_on_the_results": {"notes": ["Within 1.5 eV of the Fermi level the density of states, per eV and atom and averaged over about 0.1 eV, is highest (1.59) at +1.15 eV. Within 1.5 eV of the Fermi level it is lowest (0.078) at +0.60 eV."]}, "run_times": {"this_property": ["Our DFT code, r²SCAN single point with density of states (2 atoms, 10×10×10 k-mesh, 18×18×18 k-mesh for the density of states): 8 s on 4 vCPUs (AMD EPYC)."]}}